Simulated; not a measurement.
{"formula": "ScMgZr", "space_group": "P4/nmm", "property": "plasma frequency and Fermi velocity", "method": {"name": "r²SCAN", "program": "The DFT code and BoltzTraP2 26.3.1", "known_error": "In our tests on 28 metals, its plasma frequencies missed the measured ones by 13% in the median and were mostly too high, most of all in the magnets Fe and FeSn, at 1.7 and 2.6 times the measured."}, "notes": ["BoltzTraP2 interpolated the bands from 156 irreducible k-points. The sums over the Fermi surface are at 300 K, without spin–orbit coupling. The plasma frequency is Drude's, unscreened. All electrons are taken to have one mean free path λ, which isn't calculated. Correlations that make electrons heavier are left out."], "caution": "The crystal's structure or ground state is in some doubt; see the notes after the results.", "values": {"plasma_frequency_eV": 2.97, "rms_fermi_velocity_1e5_m_per_s": 2.82, "resistivity_times_mean_free_path_1e-16_ohm_m2": 18.4, "lowest_plasma_frequency_eV": 2.01, "highest_plasma_frequency_eV": 3.35, "resistivity_times_mean_free_path_along_best_axis_1e-16_ohm_m2": 14.6, "resistivity_times_mean_free_path_along_worst_axis_1e-16_ohm_m2": 38.2}, "structure": {"origin_choice": 2, "cell": {"a": 3.229, "c": 13.478}, "sites": [["Sc", "2c", 0.25, 0.25, 0.0952], ["Mg", "2c", 0.25, 0.25, 0.4214], ["Zr", "2c", 0.25, 0.25, 0.7454]], "relaxed_in": "r²SCAN", "starting_structure": "a calculated one from the Alexandria database"}, "ground_state": {"method": "r²SCAN", "program": "dft", "energy_above_hull_meV_per_atom": 40, "magnetic_order": "none"}, "notes_on_the_results": {"notes": ["The plasma frequency is 3.35 eV in the ab plane and 2.01 along c, with a root mean square of 2.97. On their own k-mesh, these sums have 1.00 states per eV and atom at the Fermi level.", "The resistivity times λ is 14.6 × 10⁻¹⁶ Ω m² in the ab plane and 38.2 along c, with a harmonic mean of 18.4.", "The remaining notes are on the crystal's structure and ground state.", "Another structure of this formula, one from Alexandria in space group I4mm, lies 32 meV per atom below the crystal."]}, "run_times": {"this_property": ["r²SCAN single point with band energies, 2 runs (6 atoms, 288 k-points): 20 s (bands at 70 k-points) and 32 s (bands at 156 k-points) on 4 vCPUs (Intel Xeon).", "r²SCAN single point with band energies (6 atoms, 288 k-points, bands at 320 k-points): 7 s on 16 vCPUs (AMD EPYC).", "BoltzTraP2, band interpolation and Boltzmann transport, 2 runs (6 atoms, 5 bands): 2 s (70 irreducible k-points) and 2 s (156 irreducible k-points) on 4 vCPUs (AMD EPYC).", "Together these used 5.6 vCPU-minutes."]}}